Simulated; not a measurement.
{"formula": "Fe3Rh3Pt2", "space_group": "Pmmm", "property": "plasma frequency and Fermi velocity", "method": {"name": "r²SCAN", "program": "The DFT code and BoltzTraP2 26.3.1", "known_error": "In our tests on 28 metals, its plasma frequencies missed the measured ones by 13% in the median and were mostly too high, most of all in the magnets Fe and FeSn, at 1.7 and 2.6 times the measured."}, "notes": ["BoltzTraP2 interpolated the bands from 765 irreducible k-points. The sums over the Fermi surface are at 300 K, without spin–orbit coupling. The plasma frequency is Drude's, unscreened. All electrons are taken to have one mean free path λ, which isn't calculated. Correlations that make electrons heavier are left out.", "These are the figures of the magnetic order that is given, and can change much with that order.", "The remaining notes are on the crystal's structure and ground state.", "r²SCAN puts the magnetic metals Cr, Fe and Co too low in energy beside many of their compounds, so one that has been made can seem unstable, most of all where that element is among its competing phases.", "r²SCAN can give a metal moments that are too large, or that the real one lacks, and can choose the wrong order."], "caution": "The crystal's structure or ground state is in some doubt; see the notes after the results.", "structure": {"cell": {"a": 3.859, "b": 3.873, "c": 7.326}, "sites": [["Fe", "1a", 0, 0, 0], ["Fe", "1c", 0, 0, 0.5], ["Fe", "1f", 0.5, 0.5, 0], ["Rh", "1h", 0.5, 0.5, 0.5], ["Rh", "2s", 0.5, 0, 0.2398], ["Pt", "2r", 0, 0.5, 0.2431]], "relaxed_in": "r²SCAN", "starting_structure": "a calculated one from the Alexandria database"}, "values": {"plasma_frequency_eV": 4.1, "rms_fermi_velocity_1e5_m_per_s": 3.75, "resistivity_times_mean_free_path_1e-16_ohm_m2": 12.2, "lowest_plasma_frequency_eV": 3.86, "highest_plasma_frequency_eV": 4.26, "resistivity_times_mean_free_path_along_best_axis_1e-16_ohm_m2": 11.9, "resistivity_times_mean_free_path_along_worst_axis_1e-16_ohm_m2": 12.6, "spin_polarisation_of_current_percent": -8}, "ground_state": {"method": "r²SCAN", "program": "dft", "energy_above_hull_meV_per_atom": 41, "magnetic_order": "ferrimagnetic"}, "notes_on_the_results": {"notes": ["The plasma frequency is 4.26 eV along b, 4.18 along a and 3.86 along c, with a root mean square of 4.10.", "The resistivity times λ is 11.9 × 10⁻¹⁶ Ω m² along b, 12.1 along a and 12.6 along c, with a harmonic mean of 12.2.", "The mean plasma frequency is 2.79 eV for the majority spin and 3.01 eV for the minority spin, which add in squares. In these sums the two spins have 0.34 and 0.29 states per eV and atom, with root-mean-square velocities of 3.45 and 4.08 × 10⁵ m/s. With one relaxation time, the current's spin polarisation is 8%, in favour of the minority spin.", "The remaining notes are on the crystal's structure and ground state.", "Against the structure on which the magnetic orders were first compared, the lowest one's relaxation strains the crystal by up to 2.0% and shifts atoms by up to 0.04 Å."]}, "run_times": {"this_property": ["r²SCAN single point with band energies, 6 runs (8 atoms, 810 k-points, spin-polarised): from 17 s (bands at 125 k-points) to 31 s (bands at 320 k-points) on 16 vCPUs (AMD EPYC), summing to 2.3 min.", "BoltzTraP2, band interpolation and Boltzmann transport, 3 runs (8 atoms): from 6 s (17 bands, 125 irreducible k-points) to 9 s (18 bands, 765 irreducible k-points) on 4 vCPUs (AMD EPYC), summing to 21 s.", "Together these used 38 vCPU-minutes."]}}